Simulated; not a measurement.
{"formula": "NaVSi2O6", "space_group": "C2/c", "property": "relaxed structure and ground state", "method": {"name": "rev-vdW-DF2", "program": "VASP 6.6.1", "in_general": "The crystal is relaxed with density functional theory in VASP, a plane-wave PAW code, using rev-vdW-DF2, a nonlocal van der Waals functional, with spin. DFT starts from a learned potential's guess (PET-MAD or PET-OMat) where that lies near the starting structure, and from the starting structure too where the guess goes far. A few collinear magnetic orders are tried wherever a moment survives, and the relaxation keeps the starting symmetry unless such an order lowers it. All this is at 0 K, for perfectly ordered crystals, without zero-point energy, spin–orbit coupling or a Hubbard U. VASP gives the energies, forces and stresses, and our own optimiser moves the atoms and the cell, with the stress corrected for the finite cutoff.", "caveats": ["This functional's exchange is a GGA's, which makes a magnetic insulator's gap far too narrow, or closes it. In our test rev-vdW-DF2 gave NiCl₂ 1.0 eV, where HSE06 gave 4.2.", "The ground state's runs didn't search the filling of the open d or f shell, so a state of lower energy, perhaps with a gap, may have been missed."]}, "notes": ["This functional's exchange is a GGA's, which makes a magnetic insulator's gap far too narrow, or closes it. In our test rev-vdW-DF2 gave NiCl₂ 1.0 eV, where HSE06 gave 4.2."], "caution": "Some of these results are doubtful; see the notes after them.", "values": {"volume_Å3_per_atom": 10.75, "density_g_per_cm3": 3.49, "formation_energy_eV_per_atom": -2.655, "band_gap_eV": 0.0, "magnetic_order": "ferromagnetic", "net_spin_moment_μB_per_formula_unit": 2.0, "largest_atomic_spin_moment_μB": 1.48}, "structure": {"cell": {"a": 9.749, "b": 8.739, "c": 5.273, "beta": 106.81}, "sites": [["Na", "4e", 0, 0.197, 0.25], ["V", "4e", 0, 0.5906, 0.25], ["Si", "8f", 0.2076, 0.0929, 0.7658], ["O", "8f", 0.1163, 0.4171, 0.1398], ["O", "8f", 0.1386, 0.2603, 0.6918], ["O", "8f", 0.1461, 0.0123, 0.9943]], "relaxed_in": "rev-vdW-DF2", "starting_structure": "a measured one from the Crystallography Open Database", "before_relaxation": {"space_group": "C2/c", "cell": {"a": 9.634, "b": 8.741, "c": 5.296, "beta": 106.9}, "sites": [["Na", "4e", 0, 0.1986, 0.25], ["V", "4e", 0, 0.5949, 0.25], ["Si", "8f", 0.2082, 0.0906, 0.7608], ["O", "8f", 0.1153, 0.4205, 0.144], ["O", "8f", 0.139, 0.2569, 0.6946], ["O", "8f", 0.1476, 0.0092, 0.9868]]}}, "measured": ["Measured at 296 K: a = 9.634 Å, b = 8.741 Å, c = 5.296 Å and β = 106.90° (Ohashi et al., Acta Crystallographica C, 1994; COD 2010143). The relaxed volume is 0.8% larger. In the measured cell, the relaxed fractional coordinates put every atom within 0.06 Å of its measured place."], "notes_on_the_results": {"notes": ["Relaxed NaVSi₂O₆: space group C2/c, 20 atoms in the primitive cell, 10.75 Å³ per atom, 3.49 g/cm³", "Neighbours: Na has 8 O (6 at 2.39 to 2.44 and 2 at 2.75 Å). V has 6 O (2 at 1.96, 2 at 2.04 and 2 at 2.07 Å) [VO₆ octahedron, angles 83 to 97°]. Si has 4 O (1 at 1.61, 2 at 1.65 and 1 at 1.66 Å) [SiO₄ tetrahedron, angles 106 to 117°]. O1 has 1 Si at 1.65 Å, 2 V at 2.04 and 2.07 Å and 1 Na at 2.39 Å. O2 has 1 Si at 1.61 Å, 1 V at 1.96 Å (Si–O–V 145°) and 1 Na at 2.40 Å. O3 has 2 Si at 1.65 and 1.66 Å (138° apart) and 2 Na at 2.44 and 2.75 Å. The shortest Na–Si distance is 3.02 Å, V–V 3.08 Å, Si–Si 3.10 Å, Na–V 3.22 Å and V–Si 3.23 Å.", "Formation energy: −2.655 eV per atom, from bcc Na (space group Im-3m), bcc V (space group Im-3m), Si (space group Fd-3m) and O₂ molecules.", "Magnetism: undecided, since the lowest states are too close to rank with confidence. One has opposed spins and no net moment, and the results here are for another, which is ferromagnetic, with a net moment of 2.00 μB per formula unit (μ₀M = 0.217 T). The moments within atomic spheres, whose radii are about 0.4 of each atom's shortest bond and so grow with it, are V 1.48 μB.", "This is the lowest state found from 12 collinear starts. On the structure relaxed from parallel spins, rougher runs with fewer k-points give the states these energies in meV per V, by the share of V–V pairs that are opposed: parallel, 0; none at 3.08 Å and half at 5.57 Å, +4.5; none at 3.08 Å and all at 5.57 Å, +6.9; 1/4 at 3.08 Å and 1/4 at 5.57 Å, +10.9; all at 3.08 Å and none at 5.57 Å, +42. The list leaves out further states, from +17.8 up.", "Band gap (rev-vdW-DF2): none, so it is a metal. The density of states at the Fermi level, averaged over about 0.1 eV, is 0.41 per eV per atom. Its spin polarisation is 100%, in favour of the majority spin. It is a half-metal: the minority spin has a gap of 4.11 eV, with the Fermi level 2.90 eV above the gap's lower edge."]}, "run_times": {"this_calculation": ["VASP, rev-vdW-DF2 single point, 21 runs: from 44 s (20 atoms, 60 k-points, light settings) to 60 min (80 atoms, 24 k-points, spin-polarised, light settings) on 32 vCPUs, summing to 2.9 h.", "The learned potential PET-OMat, finite-difference Hessian to precondition DFT's relaxation, 4 runs: from 10 s (20 atoms) to 18 s (40 atoms) on 4 vCPUs, summing to 55 s.", "VASP, rev-vdW-DF2 relaxation, 4 runs (spin-polarised): from 5.7 min (20 atoms, 45 k-points, 4 steps) to 30 min (40 atoms, 24 k-points, 4 steps) on 32 vCPUs (AMD EPYC), summing to 71 min.", "VASP, rev-vdW-DF2 single point with band energies (20 atoms, 224 k-points, bands at 203 k-points, spin-polarised): 7.9 min on 32 vCPUs (AMD EPYC).", "Together these used 134 vCPU-hours."]}}